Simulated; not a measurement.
{"material": "amorphous SiO₂/largely crystalline HfO₂ with an oxide layer of 50% Ce and 50% Yb, at 3.6×10¹⁴ cations/cm²", "family": "thinner and thicker dipole layers between amorphous silica and largely crystalline hafnia", "design": {"dopant": "Ce", "codopant": "Yb", "share": 50, "cations": 4}, "added_cations_1e14_per_cm2": {"Ce": 1.81, "Yb": 1.81}, "method": "Learned potentials made this structure. NEP89 quenched the two films, and PET-MAD relaxed them, and then, with every mass set to 25 u, melted the middle of the stack at 5000 K, held it at 3200 K for 4.5 ps, cooled it to 1400 K in 9 ps and then to 100 K, and relaxed it. r²SCAN in VASP at 420 eV (PAW, Γ point, dipole correction) then relaxed it for up to 12 steps, towards 0.12 eV/Å. Atoms tagged 0 stayed where the potentials put them, and those tagged 2 moved as one body. A threshold shift is the vacuum step of a blank, which is the same stack with a layer of HfO₂, less this stack's. The learned potential is poor for open 4f shells, so it melted Lu in place of Yb, and only the DFT relaxation tells the two apart. There Yb is trivalent, with its 4f electrons held in the core, so their levels are left out of the gap. Our DFT code has no PAW file of Eu, Gd or Yb with 4f in the core, so VASP calculated these cells. The undoped ones are our DFT code's. The blank's layer has as many cations as this one. What HSE06 adds to the blank is taken from a blank with eight. No cell was tested for whether bonds still join the silica to the hafnia.", "check_against_measurements": "At this dose the method failed its check. With La, Al and Y, mean shifts from the blank were 0.165 V off, where predicting no shift gives 0.166, though the three came out in the measured order. From the stack with no layer, which wasn't the check's zero, they were 0.05 V off. The measured values were interpolated or scaled from other doses, and the other elements and quantities are unchecked at this one. No measured shift was compared for Ce. No measured shift was compared for Yb.", "limits": "There is no silicon channel, gate metal or fixed charge, and the layer was put at the interface by hand. The potentials have no explicit long-range electrostatics. PET-MAD's energies favour large dipoles more than r²SCAN's do, so it probably exaggerates differences between layers. The slab's free faces can set its gap. The melt's height is fixed by an assumed volume for each oxide, which the added thickness mostly repeats.", "note": "This is one small glass. Its step scatters from glass to glass by 0.6 to 1.2 V, depending on the layer, so only the mean of many is a prediction. A state's shares are of its weight inside VASP's PAW spheres, and another division would give other shares.", "zero_of_the_shifts": "The blank only adds HfO₂ to HfO₂, which should shift nothing, yet its vacuum step lies 0.21 ± 0.05 V from that of the stack with no layer, for an unknown cause. So the zero of these shifts is unsure by about that much, and those from the blank were mostly more negative than the measured ones.", "threshold_shift_of_all_cells_V": {"mean": -0.228, "standard_error": 0.074, "cells": 122, "mean_from_the_stack_with_no_layer": -0.015}, "r2SCAN": {"vacuum_step_hafnia_less_silica_eV": 0.037, "slab_gap_eV": 0.447, "highest_filled_state_shares": {"O": 0.94, "Si": 0.0, "Hf": 0.06, "Ce": 0.0, "Yb": 0.0}, "lowest_empty_state_shares": {"O": 0.01, "Si": 0.0, "Hf": 0.0, "Ce": 0.99, "Yb": 0.0}, "threshold_shift_V": -1.635, "largest_force_left_eV_per_angstrom": 0.191, "dopants": {"Ce": {"effective_coordination_number": 4.58, "oxygen_bond_angstrom": 2.214, "share_of_its_oxygens_on_Si": 0.6, "share_of_its_oxygens_on_Hf": 0.6}, "Yb": {"effective_coordination_number": 5.49, "oxygen_bond_angstrom": 2.221, "share_of_its_oxygens_on_Si": 0.7, "share_of_its_oxygens_on_Hf": 0.5}}, "Si_O_Si_bridges": 40, "oxygens_on_one_Si": 17, "O_O_bonds": 0}, "structure_from_the_learned_potentials": {"cell_angstrom": [10.5, 10.5, 28.0], "elements": "O O Si O O Si O Si Si O O O Si O O O O O O O O O O Si O O O O O Si Si O Si Si O O O O Si O O O O Si Si O Si Si Si O O Si Si O Si O O O Si O O O Si O Si O O Si O O O Si O O Hf O O O Hf O Hf O O O O O O Hf O O Hf O O O O O Hf O Hf O Hf O Hf O Hf Hf O Hf Hf Hf O Hf O O Hf O O Hf O Hf O Hf O O O O O O O O Hf Hf O Hf O O O O Hf O Hf O O O O O O Ce Yb O Ce Yb O O O", "tags": "10111001000001111011110001100110010111100010001010000010110100100001101012122121121112211211112112221122221222212121212211221221111211122221121211111111111", "positions_angstrom": [[6.639, 6.74, 10.933], [4.267, 9.809, 8.776], [2.221, 1.28, 11.629], [8.302, 3.57, 15.986], [0.78, 1.887, 11.518], [1.011, 0.326, 6.729], [6.202, 9.382, 6.856], [7.445, 0.058, 11.994], [4.406, 6.244, 7.197], [1.91, 1.123, 5.627], [3.037, 5.492, 7.588], [6.726, 3.792, 5.168], [10.164, 8.204, 6.616], [1.128, 6.405, 10.029], [6.384, 5.28, 14.638], [2.244, 10.379, 12.456], [8.306, 3.398, 11.69], [7.624, 4.59, 7.586], [2.182, 8.965, 10.275], [4.543, 9.626, 17.284], [3.346, 2.2, 12.396], [2.854, 0.988, 10.158], [8.337, 10.475, 7.846], [10.288, 6.881, 9.157], [7.386, 8.302, 8.895], [1.87, 3.981, 9.341], [7.783, 9.138, 11.306], [5.408, 3.419, 7.45], [9.9, 5.67, 8.151], [1.971, 8.889, 11.891], [4.876, 5.492, 15.289], [10.489, 1.35, 7.434], [3.357, 1.663, 6.154], [1.562, 4.898, 10.641], [8.288, 2.269, 6.514], [0.25, 4.612, 11.553], [2.832, 4.823, 11.699], [4.98, 3.764, 12.731], [7.686, 7.819, 10.394], [9.252, 4.658, 5.664], [2.946, 2.609, 7.435], [0.332, 9.541, 6.003], [5.146, 5.592, 16.864], [2.288, 4.052, 7.763], [7.985, 3.82, 6.196], [8.599, 2.178, 9.15], [7.703, 2.618, 10.415], [4.647, 9.438, 7.235], [2.773, 10.133, 9.303], [0.233, 6.815, 5.981], [1.908, 10.267, 7.953], [6.268, 4.406, 8.439], [8.918, 1.454, 7.752], [4.84, 5.424, 5.832], [3.225, 3.844, 13.029], [10.433, 8.205, 8.23], [3.043, 7.916, 12.612], [6.553, 3.735, 9.889], [7.622, 9.087, 7.509], [9.192, 7.107, 10.357], [4.16, 0.255, 6.382], [5.475, 5.844, 8.406], [7.662, 2.068, 15.698], [4.175, 7.852, 6.988], [10.364, 5.351, 6.619], [8.543, 8.26, 6.456], [1.026, 4.237, 6.762], [2.877, 7.435, 14.164], [1.629, 6.376, 14.162], [4.233, 2.712, 5.238], [6.978, 1.262, 10.945], [5.255, 3.833, 5.853], [6.926, 2.258, 14.262], [6.574, 0.792, 22.772], [0.275, 1.09, 16.704], [6.577, 4.291, 22.782], [1.323, 0.79, 22.772], [10.133, 5.583, 16.733], [2.619, 9.532, 22.403], [2.233, 5.393, 17.058], [6.323, 5.878, 18.454], [9.344, 2.54, 21.013], [5.242, 4.414, 19.285], [8.838, 0.94, 15.691], [0.17, 4.459, 19.198], [9.016, 7.792, 22.824], [6.622, 6.038, 20.82], [1.325, 4.704, 15.458], [10.015, 4.766, 14.264], [6.619, 9.542, 20.815], [9.522, 3.717, 17.796], [10.282, 7.453, 18.915], [0.604, 0.848, 14.59], [9.248, 7.691, 15.169], [6.623, 2.548, 20.818], [2.452, 8.625, 15.169], [4.26, 1.136, 16.812], [1.371, 6.036, 20.82], [2.621, 2.536, 22.406], [6.575, 7.793, 22.773], [8.436, 5.663, 15.274], [7.628, 4.12, 18.478], [7.87, 9.538, 22.399], [4.091, 9.534, 21.013], [10.457, 0.79, 21.299], [7.872, 2.538, 22.402], [2.294, 0.636, 17.187], [7.871, 6.038, 22.405], [2.62, 6.033, 22.408], [10.456, 7.788, 21.299], [3.764, 7.786, 22.83], [9.284, 7.966, 17.269], [3.769, 4.284, 22.832], [7.739, 6.54, 17.101], [5.205, 7.786, 21.302], [0.289, 9.426, 16.777], [4.093, 6.036, 21.019], [2.466, 9.086, 17.09], [1.323, 7.785, 22.775], [10.46, 4.289, 21.303], [5.502, 0.8, 19.169], [6.155, 9.471, 18.625], [9.016, 0.786, 22.824], [9.342, 9.54, 21.007], [2.446, 7.759, 18.452], [3.764, 0.78, 22.826], [1.374, 2.546, 20.819], [7.902, 9.245, 17.842], [6.57, 1.668, 16.863], [0.575, 3.056, 16.405], [1.299, 6.114, 18.634], [5.21, 4.288, 21.306], [8.277, 6.17, 13.183], [6.115, 2.718, 18.685], [6.09, 10.449, 12.867], [4.096, 2.538, 21.019], [1.369, 9.537, 20.816], [9.019, 4.287, 22.826], [5.205, 0.786, 21.3], [9.703, 1.769, 18.212], [5.278, 1.685, 13.344], [1.326, 4.288, 22.781], [4.253, 1.311, 14.891], [9.344, 6.039, 21.016], [0.488, 8.445, 12.414], [8.789, 0.495, 12.787], [4.381, 2.785, 17.698], [6.684, 5.097, 12.306], [10.354, 6.351, 12.737], [1.724, 3.551, 13.714], [10.015, 9.755, 14.194], [10.211, 2.895, 12.933], [5.568, 7.663, 19.122], [4.321, 6.889, 14.64], [3.685, 4.462, 14.68]]}, "structure_after_r2SCAN": {"cell_angstrom": [10.5, 10.5, 28.0], "elements": "O O Si O O Si O Si Si O O O Si O O O O O O O O O O Si O O O O O Si Si O Si Si O O O O Si O O O O Si Si O Si Si Si O O Si Si O Si O O O Si O O O Si O Si O O Si O O O Si O O Hf O O O Hf O Hf O O O O O O Hf O O Hf O O O O O Hf O Hf O Hf O Hf O Hf Hf O Hf Hf Hf O Hf O O Hf O O Hf O Hf O Hf O O O O O O O O Hf Hf O Hf O O O O Hf O Hf O O O O O O Ce Yb O Ce Yb O O O", "tags": "10111001000001111011110001100110010111100010001010000010110100100001101012122121121112211211112112221122221222212121212211221221111211122221121211111111111", "positions_angstrom": [[6.6, 6.624, 10.809], [4.267, 9.809, 8.776], [2.099, 1.411, 11.569], [7.981, 4.013, 15.83], [0.653, 2.013, 11.478], [1.011, 0.326, 6.729], [6.202, 9.382, 6.856], [7.287, 0.029, 11.986], [4.406, 6.244, 7.197], [1.91, 1.123, 5.627], [3.037, 5.492, 7.588], [6.726, 3.792, 5.168], [10.164, 8.204, 6.616], [1.121, 6.457, 10.016], [6.191, 5.742, 14.439], [2.073, 10.498, 12.391], [8.28, 3.37, 11.688], [7.624, 4.59, 7.586], [2.153, 9.025, 10.214], [4.157, 9.982, 17.063], [3.188, 2.347, 12.361], [2.806, 1.06, 10.135], [8.337, 10.475, 7.846], [10.288, 6.881, 9.157], [7.386, 8.302, 8.895], [1.847, 4.002, 9.333], [7.572, 9.068, 11.343], [5.408, 3.419, 7.45], [9.9, 5.67, 8.151], [1.876, 9.0, 11.801], [4.713, 5.876, 15.164], [10.489, 1.35, 7.434], [3.357, 1.663, 6.154], [1.508, 4.938, 10.611], [8.288, 2.269, 6.514], [0.179, 4.668, 11.491], [2.749, 4.966, 11.671], [4.866, 3.864, 12.648], [7.621, 7.781, 10.388], [9.252, 4.658, 5.664], [2.946, 2.609, 7.435], [0.332, 9.541, 6.003], [5.014, 5.884, 16.715], [2.288, 4.052, 7.763], [7.985, 3.82, 6.196], [8.599, 2.178, 9.15], [7.688, 2.587, 10.412], [4.647, 9.438, 7.235], [2.781, 10.193, 9.289], [0.233, 6.815, 5.981], [1.908, 10.267, 7.953], [6.268, 4.406, 8.439], [8.918, 1.454, 7.752], [4.84, 5.424, 5.832], [3.13, 4.037, 13.013], [10.433, 8.205, 8.23], [2.943, 8.054, 12.55], [6.545, 3.708, 9.876], [7.622, 9.087, 7.509], [9.167, 7.12, 10.35], [4.16, 0.255, 6.382], [5.475, 5.844, 8.406], [7.374, 2.489, 15.55], [4.175, 7.852, 6.988], [10.364, 5.351, 6.619], [8.543, 8.26, 6.456], [1.026, 4.237, 6.762], [2.625, 7.691, 14.104], [1.428, 6.586, 14.064], [4.233, 2.712, 5.238], [6.945, 1.224, 10.881], [5.255, 3.833, 5.853], [6.699, 2.581, 14.074], [6.054, 1.285, 22.509], [-0.082, 1.466, 16.592], [6.057, 4.785, 22.519], [0.802, 1.283, 22.509], [9.901, 5.93, 16.587], [2.098, 10.026, 22.14], [1.95, 5.716, 16.989], [6.057, 6.332, 18.329], [8.824, 3.033, 20.75], [4.85, 4.92, 19.048], [8.603, 1.434, 15.561], [-0.277, 4.915, 18.992], [8.495, 8.285, 22.561], [6.102, 6.532, 20.557], [1.092, 4.992, 15.406], [9.842, 5.002, 14.161], [6.099, 10.035, 20.552], [9.152, 4.046, 17.658], [9.82, 7.941, 18.7], [0.361, 1.24, 14.441], [9.037, 8.049, 15.007], [6.103, 3.042, 20.555], [1.982, 8.947, 14.92], [3.887, 1.543, 16.738], [0.85, 6.529, 20.557], [2.101, 3.029, 22.143], [6.054, 8.286, 22.51], [8.271, 6.042, 15.146], [7.285, 4.539, 18.329], [7.35, 10.032, 22.135], [3.57, 10.028, 20.75], [9.936, 1.283, 21.035], [7.351, 3.031, 22.139], [1.942, 1.017, 17.022], [7.351, 6.532, 22.142], [2.099, 6.527, 22.144], [9.936, 8.282, 21.036], [3.244, 8.279, 22.567], [8.86, 8.484, 17.092], [3.249, 4.777, 22.569], [7.501, 6.958, 16.926], [4.685, 8.279, 21.039], [-0.055, 9.834, 16.524], [3.573, 6.53, 20.756], [2.154, 9.482, 16.848], [0.802, 8.279, 22.512], [9.939, 4.782, 21.04], [4.959, 1.285, 18.84], [5.736, 9.934, 18.419], [8.495, 1.28, 22.56], [8.822, 10.033, 20.744], [1.954, 8.189, 18.182], [3.243, 1.274, 22.562], [0.853, 3.039, 20.556], [7.481, 9.742, 17.621], [6.283, 2.135, 16.716], [0.225, 3.399, 16.297], [0.822, 6.535, 18.392], [4.69, 4.782, 21.043], [8.166, 6.35, 13.025], [5.686, 3.229, 18.448], [5.921, 10.544, 12.846], [3.575, 3.032, 20.756], [0.849, 10.03, 20.553], [8.498, 4.78, 22.563], [4.684, 1.28, 21.037], [9.395, 2.127, 18.138], [5.086, 1.788, 13.258], [0.806, 4.782, 22.518], [4.074, 1.501, 14.808], [8.823, 6.532, 20.753], [0.382, 8.549, 12.26], [8.641, 0.417, 12.781], [4.016, 3.298, 17.366], [6.655, 5.073, 12.282], [10.24, 6.452, 12.55], [1.643, 3.741, 13.748], [10.097, 9.903, 14.068], [10.18, 3.006, 13.002], [5.188, 8.124, 18.864], [4.023, 7.307, 14.786], [3.61, 4.834, 14.493]]}, "run_times": ["melt and quench of 2 cells with the learned potential PET-MAD, 64 runs (155 atoms): 1,972 to 4,486 s each on 4 vCPUs (AMD EPYC, Intel Xeon).", "r²SCAN relaxation in VASP, 128 runs (155 atoms): 1,279 to 12,850 s each on 16 vCPUs (AMD EPYC, Intel Xeon).", "HSE06 single point in VASP, 4 runs (155 atoms): 1,274 to 2,523 s each on 16 vCPUs (AMD EPYC, Intel Xeon)."]}